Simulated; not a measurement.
{"material": "amorphous Si₉₂B₈ oxide", "nominal_atomic_percent": {"B": 2.7, "O": 66.22, "Si": 31.08}, "how_its_cells_were_made": "The learned potential PET-MAD-S 1.6 cooled 6 melts of about 100 atoms (starting temperature 4400 to 4500 K) at 120 K/ps, with its pressure corrected to DFT's, to 45% of their starting temperature, and then to 300 K in a few ps. VASP, in r²SCAN+rVV10 without spin, then relaxed each glass's atoms and volume at 0 K. Springs kept the hot anions from pairing. So fast a quench leaves more disorder than a real glass has, and the composition may really crystallise or unmix.", "cell": "Number 1 of 5. One cell's values scatter about the glass's.", "atoms_in_the_cell": {"B": 4, "O": 66, "Si": 30}, "structure": {"method": "A learned potential's quench, last relaxed in r²SCAN+rVV10 by our DFT code.", "cubic_cell_side_angstrom": 11.692, "positions_angstrom": {"B": [[3.98, 7.03, 0.49], [6.83, 0.74, 1.39], [7.78, 4.77, 10.72], [3.61, 11.53, 11.42]], "O": [[3.11, 6.02, 0.83], [9.69, 1.34, 0.13], [1.11, 8.89, 4.28], [2.33, 11.34, 10.97], [0.4, 1.85, 1.23], [5.7, 4.15, 4.58], [8.41, 2.82, 8.47], [7.67, 3.75, 6.25], [4.91, 11.61, 4.7], [9.94, 4.89, 7.28], [4.52, 2.12, 3.33], [0.71, 4.32, 5.82], [11.08, 5.35, 10.37], [9.1, 11.64, 4.66], [9.28, 0.42, 9.06], [1.77, 9.84, 1.38], [4.07, 10.88, 0.84], [2.36, 7.43, 7.68], [11.68, 11.34, 4.76], [3.86, 8.25, 1.04], [9.63, 3.35, 1.66], [0.21, 7.2, 6.0], [4.57, 4.5, 2.29], [10.33, 7.79, 10.84], [0.87, 9.58, 6.78], [0.59, 4.53, 1.63], [8.12, 3.51, 11.16], [6.21, 0.25, 2.49], [2.18, 6.32, 4.73], [11.55, 11.19, 0.1], [10.49, 0.07, 2.38], [4.35, 5.89, 8.95], [10.46, 2.07, 3.92], [4.67, 9.24, 5.59], [8.06, 9.79, 9.03], [2.68, 3.25, 1.1], [10.66, 9.98, 9.38], [5.01, 6.81, 11.29], [1.86, 5.5, 9.42], [4.49, 4.27, 11.21], [0.19, 6.81, 3.16], [3.77, 9.71, 3.18], [10.29, 2.69, 6.56], [5.8, 10.16, 10.15], [11.67, 7.76, 8.56], [8.58, 5.84, 10.96], [10.34, 6.16, 1.18], [2.52, 10.86, 5.21], [0.95, 3.41, 10.89], [7.85, 0.73, 6.94], [10.55, 4.73, 3.55], [7.27, 10.06, 5.65], [4.48, 0.64, 10.74], [0.31, 3.73, 8.38], [2.94, 5.01, 6.96], [6.23, 8.46, 7.7], [6.74, 0.96, 9.43], [0.96, 9.06, 10.69], [6.73, 1.75, 4.68], [9.54, 10.46, 6.99], [6.63, 5.02, 10.03], [7.48, 1.94, 1.49], [3.05, 3.92, 4.52], [8.22, 3.65, 3.77], [5.8, 10.76, 7.65], [6.83, 0.06, 0.22]], "Si": [[5.98, 0.06, 10.55], [8.71, 2.54, 0.61], [1.05, 10.2, 5.26], [4.42, 3.7, 3.69], [2.89, 5.98, 8.26], [5.61, 1.02, 3.78], [3.37, 9.65, 1.64], [2.22, 4.89, 5.51], [0.9, 7.3, 4.51], [9.41, 10.56, 8.61], [0.62, 4.51, 9.76], [3.7, 4.49, 0.92], [3.93, 10.34, 4.65], [8.98, 3.55, 7.14], [5.12, 5.49, 10.33], [8.02, 1.25, 8.49], [1.09, 3.24, 0.79], [8.42, 11.17, 6.04], [10.47, 0.43, 3.96], [1.21, 10.36, 11.63], [11.26, 5.56, 2.36], [10.1, 6.26, 11.28], [11.29, 3.96, 6.95], [0.88, 8.02, 7.26], [7.07, 3.33, 4.83], [9.72, 3.37, 3.28], [11.33, 8.62, 9.88], [5.95, 9.6, 6.5], [10.95, 0.72, 0.96], [6.47, 9.72, 8.75]]}}, "density": {"method": "The volume that VASP's r²SCAN+rVV10 gave after the learned potential's quench.", "known_error": "It was 4% from the measured density (root mean square) in 45 oxide glasses and dense films.", "caution": "Some of these results are doubtful; see the notes after them.", "g_per_cm3": 2.02, "notes_on_the_results": {"caution": ["In this cell, 12% of the volume lies over 2.2 Å from any atom, where another cell of this glass has 3%. Such holes can put the density, the conductivity and the dielectric constants far under a dense film's."]}}, "thermal_conductivity": {"method": "Calculated by the harmonic theory of Allen and Feldman, in r²SCAN+rVV10 without spin, by our plane-wave PAW DFT code. That relaxed the cell's atoms again at its volume, to 0.003 eV/Å, and found its force constants by perturbation theory, at 500 eV and Γ. They were interpolated to 4×4×4 wavevectors, with the long-ranged forces of the Born charges. A mode's diffusivity sums its couplings to the others by the heat flux, and we gave that sum's delta function a Gaussian's standard deviation of 1.6 meV, which is four spacings of the lower half of the modes. The modes have Bose–Einstein statistics, and the structure is frozen at every temperature. Anharmonicity, the long free paths of sound waves, any electrons' heat and a film's interfaces are left out.", "known_error": "It usually reads low, and it failed its check on films. For about 55 bulk oxide glasses at room temperature, it gave a median 0.8 of the measured value, and 0.65 to 1.1 for eight in ten. About a quarter of those were measured as diffusivities, which we multiplied by our own heat capacities. For 19 oxide and nitride films the median was 0.8 too, but that range was 0.5 to 1.6, and it predicted the changes between one laboratory's films no better than assuming none. In–Zn and In–Ga–Zn oxides read 0.45 to 0.75, and no oxide of Hf or Zr could be checked. Other temperatures are nearly unchecked, and the cold values can be much lower still, as Si₃N₄'s was at 100 K.", "at_300_k_w_per_m_k": 0.747, "along_x_y_and_z_at_300_k_w_per_m_k": [0.811, 0.595, 0.835], "by_temperature_w_per_m_k": {"100 K": 0.387, "150 K": 0.523, "200 K": 0.62, "250 K": 0.692, "300 K": 0.747, "400 K": 0.824, "500 K": 0.874, "600 K": 0.907}}, "dielectric_response": {"method": "Perturbation theory in r²SCAN+rVV10 by our DFT code, on a shifted 2×2×2 mesh, with the ions' part from the harmonic modes at Γ. One soft mode can dominate that part in a cell.", "known_error": "These weren't themselves checked against measurements. In 356 oxide cells both constants were a median 2% above those of a method in VASP, whose static constant erred by about 25% against measured oxides. That one was 1.6 to 1.8 times too high for five of nine films with much La or Zr, and only 0.4 to 0.6 of the four highest measured constants, those of Nb₂O₅, SrTa₂O₆, LaLuO₃ and a bismuth borate.", "electronic_dielectric_constant": 2.03, "static_dielectric_constant": 3.38, "mean_born_charges_e": {"B": 2.2, "O": -1.55, "Si": 3.12}}, "notes_on_the_results": {"remarks": ["One melt gave no relaxation. The relaxation stalled."]}, "run_times": ["r²SCAN+rVV10 relaxation, perturbation theory with a field and Allen–Feldman sums in our DFT code (100 atoms): 691 s on 16 vCPUs (AMD EPYC)."]}